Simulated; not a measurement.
{"formula": "Y6N5", "space_group": "C2/m", "property": "pair of antisites", "of": {"defect": "N and Y on each other's sites", "ends_as": "another defect, in which an exchanged atom lies far from the site that it was given", "charge": 0}, "method": {"name": "r²SCAN supercell, relaxed in a fixed cell", "program": "dft", "known_error": "It wasn't checked against measurement; in our tests larger cells changed it by up to 0.52 eV, and may change it by more where the two atoms aren't neighbours or leave their sites."}, "notes": ["Two nearby atoms of unlike elements, from among N and Y, were exchanged in a supercell of 55 atoms that repeats every 9.9 Å, and all atoms were relaxed in the fixed cell.", "An element's sites are numbered in the order in which the structure lists them."], "caution": "Some of these results are doubtful; see the notes after them.", "values": {"energy_to_exchange_two_nearby_atoms_eV": 10.64}, "structure": {"cell": {"a": 6.032, "b": 10.429, "c": 6.03, "beta": 109.64}, "sites": [["Y", "4i", 0.2391, 0, 0.7615], ["Y", "8j", 0.2416, 0.1738, 0.2466], ["N", "2a", 0, 0, 0], ["N", "4g", 0, 0.3318, 0], ["N", "4h", 0, 0.1668, 0.5]], "relaxed_in": "r²SCAN", "starting_structure": "a calculated one from the Alexandria database"}, "ground_state": {"method": "r²SCAN", "program": "dft", "energy_above_hull_meV_per_atom": 10, "magnetic_order": "none"}, "notes_on_the_results": {"notes": ["The cheapest pair that stays exchanged is N1–Y2 (4.22 Å), whose exchange takes 10.64 eV.", "The exchanged Y ends 2.0 Å and the exchanged N ends 2.7 Å from the site that it was given, so the energy is that of what the swap turns into, and not of a plain pair of antisites. The distances that shorten by 0.4 Å or more, to under 3.6 Å, are 1 Y–Y from 4.32 to 2.65 Å, 1 Y–Y from 3.42 to 3.01 Å, 1 N–Y from 3.49 to 2.24 Å, 1 N–Y from 5.08 to 2.28 Å, 3 N–Y from 3.56 to 2.41 Å, 2 N–Y from 3.62 to 2.48 Å and 8 more, which may include new bonds. In all, 1 N and 2 Y move by 0.9 to 2.7 Å.", "One N lies 5.5 Å away, about as far as the supercell reaches, yet its bond to one Y, which is 4.3 Å from the defect, goes from 2.35 to 2.23 Å. So the distortion may be that of the defect and its copies together, and a lone one's may differ. A learned potential (PET-OMat) gave DFT its first guesses, and looked for other minima only for other pairs. Also relaxed: N2–Y2 (4.35 Å), 0.45 eV higher; N3–Y1 (4.33 Å), 0.50 eV higher; N1–Y1 (4.32 Å), 0.96 eV higher. That comparison is only on the relaxation's coarser k-points. N1–Y1 (2.35 Å), N3–Y1 (2.46 Å), N2–Y2 (2.37 Å), N3–Y2 (2.44 Å), N1–Y2 (2.48 Å), N2–Y2 (2.49 Å) and N2–Y1 (2.47 Å) don't count, since on relaxing one of the two atoms goes back to its own site. But the exchange of N3–Y1 (2.46 Å) then leaves another defect, with an atom of N 3.5 Å from the nearest N site. That takes only about 0.1 eV, on the relaxation's k-points and with no further check, so the crystal may disorder more easily than its swap suggests. Further pairs were relaxed only with that potential, which can't rule out N3–Y2 (4.24 Å), N3–Y2 (4.31 Å), N2–Y2 (4.21 Å) and 2 more. The relaxation kept any symmetry that the pair has, which may be all that stops its atoms from going back."]}, "run_times": {"this_property": ["The learned potential PET-OMat, relaxations of a supercell with an antisite pair, 2 runs (55 atoms): 21 s (7 defect positions) and 2.3 min (9 defect positions) on 16 vCPUs.", "r²SCAN relaxation in a fixed cell, 12 runs (55 atoms, 24 k-points): from 38 s (7 steps) to 4.9 min (18 steps) on 16 vCPUs, summing to 32 min.", "r²SCAN single point, 2 runs (11 atoms): 13 s (120 k-points) and 87 s (900 k-points) on 4 vCPUs (AMD EPYC).", "r²SCAN single point (55 atoms, 180 k-points): 6.4 min on 16 vCPUs (Intel Xeon).", "Together these used 11 vCPU-hours.", "Its runs, timed or not, include those on the perfect crystal."]}}